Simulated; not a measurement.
{"formula": "K3CdCr2Cl9", "space_group": "P-3m1", "property": "magnetic ordering temperature, exchange couplings and magnons", "method": {"name": "r²SCAN linear response, with a classical Monte Carlo", "program": "The DFT code and UppASD 6.0.2"}, "notes": ["The spins are turned slightly, with all the electrons free to relax, and the energy is mapped on E = −Σ J e·e over pairs of unit vectors, so a positive J favours parallel spins.", "The response leaves out the U with which the crystal was relaxed.", "The Curie–Weiss temperature is much rougher than an ordering temperature, and can have the wrong sign where couplings compete.", "A coupling's neighbours are the number of such pairs that an atom of its first site has, on average.", "The remaining notes are on the crystal's structure and ground state.", "r²SCAN+U+rVV10 can choose the wrong magnetic order, or give one to a crystal that really has none."], "caution": "Some of these results are doubtful; see the notes after them.", "values": {"curie_temperature_K": 354, "mean_field_temperature_K": 583, "curie_weiss_temperature_K": 583, "model_keeps_the_order": true, "magnon_bandwidth_meV": 141, "spin_wave_stiffness_meV_Å2": 292, "exchange_stiffness_pJ_per_m": 2.5, "mean_spins_with_what_they_induce_μB": {"Cr": 4.0}, "chief_couplings": [{"pair": "Cr–Cr", "distance_Å": 4.92, "neighbours": 3, "J_meV": 43.2}, {"pair": "Cr–Cr", "distance_Å": 7.07, "neighbours": 6, "J_meV": 1.5}, {"pair": "Cr–Cr", "distance_Å": 7.19, "neighbours": 3, "J_meV": 3.5}]}, "structure": {"cell": {"a": 7.065, "c": 8.664}, "sites": [["K", "1a", 0, 0, 0], ["K", "2d", "1/3", "2/3", 0.3343], ["Cd", "1b", 0, 0, 0.5], ["Cr", "2d", "1/3", "2/3", 0.8416], ["Cl", "3e", 0.5, 0, 0], ["Cl", "6i", 0.1707, 0.8293, 0.6747]], "relaxed_in": "r²SCAN+U+rVV10 (U = 1 eV on Cr)", "starting_structure": "a calculated one from the Alexandria database"}, "ground_state": {"method": "r²SCAN+U+rVV10", "program": "dft", "energy_above_hull_meV_per_atom": 54, "magnetic_order": "ferromagnetic"}, "notes_on_the_results": {"notes": ["An oxide or a halide without a gap is often a false metal, whose couplings can be far from the real crystal's.", "In this calculation it is a metal.", "All of one atom's couplings add up to: Cr +151 meV. The model fades them out between 12 and 24 Å, and each sum is of the faded ones, though the chief couplings are given whole.", "In the model this order is stable against every small turn, so no spiral, canting or other order lies lower.", "The magnons are from linear spin-wave theory without anisotropy. Their stiffness is the geometric mean of three principal values that run from 190 to 360 meV Å². The higher magnons would be broadened by the electrons' spin flips.", "The response is on a k-mesh of 288 points, with a smearing of 0.1 eV.", "A metal's distant couplings converge slowly. In our test on 142 metals of up to 16 atoms, by the force theorem, a k-mesh 1.5 times as fine, with the couplings faded out by 36 Å, changed the mean-field temperature by a median 1%. It changed those stiffnesses and magnon speeds that we would give as values by a median 3%, and one in ten by over 14%, and it reversed the order's stability against small turns in 9 of the metals.", "The remaining notes are on the crystal's structure and ground state.", "The Cr ions lie on a symmetry axis and, by a rough count from the net moment, may have their d level partly filled, and no run started from a Jahn–Teller distortion that alternates from ion to ion. So r²SCAN+U+rVV10 could have missed a gap that needs such a distortion, or an order of the orbitals or charges.", "The ground state's Fermi level lies about 0.9 eV above a gap of about 0.8 eV, with 2 electrons between them for every 15 atoms, and about 1.1 eV below a gap of about 0.4 eV, with 2 holes between them for every 15 atoms.", "The crystal comes out as a metal with its U, which suits insulators: a U favours moments, and an order of charges or orbitals that would open a gap can be missed."]}, "run_times": {"this_property": ["r²SCAN single point (15 atoms, 4×4×4 k-mesh, spin-polarised, light settings): 33 s on 4 vCPUs (Intel Xeon).", "r²SCAN single point with exchange couplings (15 atoms, 288 k-points, spin-polarised): 20 min on 4 vCPUs (Intel Xeon).", "UppASD, classical Heisenberg Monte Carlo temperature scan with the model's ground state and spin waves (2 spins and 304 couplings per cell, supercells of some thousands of spins): 2.3 min on 2 vCPUs (AMD EPYC).", "Together these used 86 vCPU-minutes."]}}